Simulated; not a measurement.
{"material": "Pd(001) on Sn-ended SrSnO₃(010) (orthorhombic perovskite structure)", "family": "metal films on oxides and halides", "design": {"metal": "Pd(001)", "substrate": "SrSnO3(010):Sn"}, "interface": "Pd(001) on Sn-ended SrSnO₃(010) (orthorhombic perovskite structure)", "metal_structure": "fcc", "model": "A clean film on a clean face, at 0 K. It is strained to a common cell with at least six of its atoms to a layer, and never to a smaller one or a multiple of that, even where the two lattices match, so it usually meets the face at many different sites. The work of adhesion is the work to part them, or twice the metal's surface energy if that is less. The contact angle follows from it by the Young–Dupré equation.", "method": "r²SCAN+rVV10 with PAW at 450 eV, in the DFT code. The learned potential PET-MAD searched for the face's reconstruction and the film's placing, and DFT relaxed the lowest that it found, with the ceramic's lower half held and the film's outer layers rigid. There is no dipole correction. Each material's crystal and surface energy, and an insulator's band edges, were calculated once beforehand, and aren't among this design's timed runs.", "check_against_measurements": {"summary": "The work of adhesion was compared with published wetting, mostly read at second hand (Harding 1970, Ogino 1973, Li 1992, Gladkikh 2015, and others). Nearly all is of liquid drops, whose works were divided by 0.78, the median ratio of the liquids' measured tensions to the calculated surface energies. On 46 pairs, changes were 0.73 J/m² off, against 0.84 for predicting none, but changes of substrate alone were no better than predicting none, and Fe, Co and Ni on silica came out about 1 J/m² too low. So the least change is supported only for a change of metal. A single contact angle, fitted to all pairs, does better, at 0.60. Pairs that reacted in the laboratory were left out, though some are allowed here, such as Ti on MgO. The angle was not scored, and the height and the barrier are unchecked. Three pairs that were found later, on Y₂O₃ and BaTiO₃, were missed by 0.4 to 0.6 J/m², and leave those figures nearly as they are. Only 16 of the listed crystals were compared, so the rest are unchecked, as are films of Sb, Bi and compounds.", "properties": {"work of adhesion": {"bar": "missed, with an error in a change of 0.73 J/m² where at most 0.45 was allowed, and 73% of signs right where 80% were needed", "least_change_taken_as_resolved": "0.8 J/m²"}}, "failed": {"a work of adhesion's change between two substrates": "an error in a change of 0.68 J/m², against a bar of 0.45 and 0.60 for predicting no change"}}, "warnings": ["This face's ending names its highest atoms, or an ionic crystal's highest cation, which needn't make up its whole outer plane."], "caution": "Some of these results are doubtful; see the notes after them.", "work_of_adhesion_J_per_m2": 1.86, "work_to_part_J_per_m2": 1.86, "work_to_part_before_sides_relax_J_per_m2": 2.26, "work_to_part_by_PET_MAD_J_per_m2": 1.38, "given_back_as_sides_relax_J_per_m2": {"film": 0.16, "ceramic": 0.24}, "contact_angle_degrees": 96, "metal_surface_energy_J_per_m2": 2.1, "ceramic_surface_energy_mean_of_both_faces_J_per_m2": 1.5, "first_layer_above_highest_ceramic_atom_angstrom": 2.05, "first_layer_to_nearest_ceramic_atom": {"Pd–Sr": {"least_angstrom": 4.21, "mean_angstrom": 4.67, "film_atoms": 9, "film_atoms_near_the_least": 4, "near_means_within_angstrom": 0.35}, "Pd–O": {"least_angstrom": 2.11, "mean_angstrom": 2.58, "film_atoms": 9, "film_atoms_near_the_least": 5, "near_means_within_angstrom": 0.35}, "Pd–Sn": {"least_angstrom": 2.6, "mean_angstrom": 2.87, "film_atoms": 9, "film_atoms_near_the_least": 6, "near_means_within_angstrom": 0.35}}, "in_the_top_angstrom_of_a_cell_of_the_bare_face": "4 O and 2 Sn", "area_angstrom2": 65.2, "film_principal_strains": [-0.0213, -0.023], "angle_as_laid_between_film_shortest_in_plane_bond_and_face_shortest_repeat_degrees": 44.9, "k_mesh": [3, 3, 1], "electron_barrier_with_HSE06_edges_eV": 1.4, "ceramic_HSE06_gap_on_its_mesh_eV": 3.64, "barrier_range_over_the_middle_atoms_eV": 0.18, "barrier_definition": "The bulk's HSE06 conduction edge, lined up on the electrostatic potential at the slab's middle atoms, less the slab's r²SCAN+rVV10 Fermi level. The range is the span of those atoms' line-ups. That span is between single sites of a thin, relaxed slab, and isn't the mean's error. In 173 test designs the innermost atoms alone moved the mean by at most about 0.25 eV.", "bulk_HSE06_and_r2SCAN_edges_seconds_on_16_CPUs": 79, "crystals": ["SrSnO₃ is indexed in Pnma, with a = 5.713 Å, b = 8.066 Å, c = 5.703 Å, as DFT relaxed it. It started from the Crystallography Open Database's entry 9014162, which PET-MAD relaxed first."], "structure_relaxed_by_PET_MAD": {"cell_angstrom": [[5.703, 5.713, 0.0], [-5.703, 5.713, 0.0], [0.0, 0.0, 33.642]], "elements": ["Sr", "Sr", "Sr", "Sr", "O", "O", "O", "O", "O", "O", "O", "O", "Sn", "Sn", "Sn", "Sn", "O", "O", "O", "O", "Sr", "Sr", "Sr", "Sr", "O", "O", "O", "O", "O", "O", "O", "O", "Sn", "Sn", "Sn", "Sn", "O", "O", "O", "O", "Sr", "Sr", "Sr", "Sr", "O", "O", "O", "O", "O", "O", "O", "O", "Sn", "Sn", "Sn", "Sn", "O", "O", "O", "O", "Sr", "Sr", "Sr", "Sr", "O", "O", "O", "O", "O", "O", "O", "O", "Sn", "Sn", "Sn", "Sn", "O", "O", "O", "O", "Pd", "Pd", "Pd", "Pd", "Pd", "Pd", "Pd", "Pd", "Pd", "Pd", "Pd", "Pd", "Pd", "Pd", "Pd", "Pd", "Pd", "Pd", "Pd", "Pd", "Pd", "Pd", "Pd", "Pd", "Pd", "Pd", "Pd", "Pd", "Pd", "Pd", "Pd", "Pd", "Pd", "Pd", "Pd", "Pd"], "positions_angstrom": [[-2.762, 5.908, 5.661], [2.941, 5.908, 5.661], [-0.092, 3.051, 5.661], [-0.092, 8.764, 5.661], [-2.559, 8.476, 5.5], [-2.559, 2.762, 5.5], [5.408, 5.619, 5.5], [-0.295, 5.619, 5.5], [1.687, 4.556, 7.308], [-4.016, 4.556, 7.308], [1.162, 1.699, 7.308], [1.162, 7.413, 7.308], [2.841, 2.872, 7.51], [-2.862, 2.872, 7.51], [0.008, 0.015, 7.51], [0.008, 5.728, 7.51], [-1.671, 6.908, 7.791], [4.032, 6.908, 7.791], [-1.183, 9.765, 7.792], [-1.183, 4.052, 7.792], [2.874, 5.556, 9.565], [-2.829, 5.556, 9.565], [-0.024, 8.412, 9.565], [-0.024, 2.699, 9.565], [2.492, 2.936, 9.552], [2.492, 8.65, 9.552], [-5.344, 5.793, 9.552], [0.359, 5.793, 9.552], [-1.231, 9.806, 11.308], [-1.231, 4.092, 11.308], [-1.621, 6.949, 11.308], [4.083, 6.949, 11.308], [0.0, 0.0, 11.568], [-0.0, 5.713, 11.568], [2.852, 2.857, 11.568], [-2.852, 2.857, 11.568], [1.236, 1.616, 11.854], [1.236, 7.33, 11.854], [1.615, 4.473, 11.854], [-4.088, 4.473, 11.854], [-2.882, 5.858, 13.597], [2.813, 5.868, 13.596], [0.022, 3.013, 13.586], [0.028, 8.726, 13.587], [-2.478, 8.502, 13.601], [-2.489, 2.798, 13.607], [5.326, 5.638, 13.602], [-0.374, 5.636, 13.602], [1.611, 4.476, 15.366], [-4.089, 4.486, 15.394], [1.224, 1.626, 15.35], [1.221, 7.34, 15.345], [2.85, 2.86, 15.619], [-2.865, 2.854, 15.634], [5.689, 5.723, 15.621], [-0.002, 5.716, 15.625], [-1.617, 6.957, 15.904], [4.074, 6.961, 15.915], [-1.24, 9.819, 15.917], [-1.258, 4.11, 15.915], [2.886, 5.56, 17.661], [-2.834, 5.554, 17.606], [-0.063, 8.387, 17.622], [-0.003, 2.738, 17.604], [2.478, 2.923, 17.664], [2.435, 8.582, 17.702], [-5.361, 5.854, 17.674], [0.4, 5.8, 17.676], [-1.22, 9.807, 19.32], [-1.29, 4.124, 19.201], [-1.605, 6.972, 19.256], [3.983, 6.903, 19.561], [-5.719, 5.701, 19.665], [-0.058, 5.688, 19.674], [2.883, 2.823, 19.675], [2.837, 8.621, 19.702], [1.022, 1.826, 19.896], [1.124, 7.442, 20.027], [1.728, 4.594, 19.84], [-3.982, 4.666, 19.958], [-0.54, 16.705, 22.198], [0.383, 13.882, 21.856], [-2.522, 18.737, 22.126], [-2.374, 14.743, 22.23], [-1.56, 12.05, 21.809], [-4.34, 16.746, 22.08], [1.347, 18.621, 22.115], [2.194, 15.856, 21.888], [-0.694, 20.685, 22.098], [-0.615, 18.695, 24.136], [1.297, 16.786, 24.215], [3.176, 14.887, 24.156], [-2.453, 16.719, 24.163], [-0.511, 14.787, 24.176], [1.346, 12.878, 24.162], [-4.414, 14.859, 24.139], [-2.508, 12.929, 24.209], [-0.606, 11.069, 24.117], [-0.59, 16.746, 26.196], [1.311, 14.841, 26.196], [-2.491, 18.65, 26.196], [-2.491, 14.841, 26.196], [-0.59, 12.937, 26.196], [-4.392, 16.746, 26.196], [1.311, 18.65, 26.196], [3.212, 16.746, 26.196], [-0.59, 20.554, 26.196], [-0.59, 18.65, 28.142], [1.311, 16.746, 28.142], [3.212, 14.841, 28.142], [-2.491, 16.746, 28.142], [-0.59, 14.841, 28.142], [1.311, 12.937, 28.142], [-4.392, 14.841, 28.142], [-2.491, 12.937, 28.142], [-0.59, 11.032, 28.142]]}, "structure_relaxed_by_DFT": {"cell_angstrom": [[5.703, 5.713, 0.0], [-5.703, 5.713, 0.0], [0.0, 0.0, 33.642]], "elements": ["Sr", "Sr", "Sr", "Sr", "O", "O", "O", "O", "O", "O", "O", "O", "Sn", "Sn", "Sn", "Sn", "O", "O", "O", "O", "Sr", "Sr", "Sr", "Sr", "O", "O", "O", "O", "O", "O", "O", "O", "Sn", "Sn", "Sn", "Sn", "O", "O", "O", "O", "Sr", "Sr", "Sr", "Sr", "O", "O", "O", "O", "O", "O", "O", "O", "Sn", "Sn", "Sn", "Sn", "O", "O", "O", "O", "Sr", "Sr", "Sr", "Sr", "O", "O", "O", "O", "O", "O", "O", "O", "Sn", "Sn", "Sn", "Sn", "O", "O", "O", "O", "Pd", "Pd", "Pd", "Pd", "Pd", "Pd", "Pd", "Pd", "Pd", "Pd", "Pd", "Pd", "Pd", "Pd", "Pd", "Pd", "Pd", "Pd", "Pd", "Pd", "Pd", "Pd", "Pd", "Pd", "Pd", "Pd", "Pd", "Pd", "Pd", "Pd", "Pd", "Pd", "Pd", "Pd", "Pd", "Pd"], "positions_angstrom": [[-2.762, 5.908, 5.661], [2.941, 5.908, 5.661], [-0.092, 3.051, 5.661], [-0.092, 8.764, 5.661], [-2.559, 8.476, 5.5], [-2.559, 2.762, 5.5], [5.408, 5.619, 5.5], [-0.295, 5.619, 5.5], [1.687, 4.556, 7.308], [-4.016, 4.556, 7.308], [1.162, 1.699, 7.308], [1.162, 7.413, 7.308], [2.841, 2.872, 7.51], [-2.862, 2.872, 7.51], [0.008, 0.015, 7.51], [0.008, 5.728, 7.51], [-1.671, 6.908, 7.791], [4.032, 6.908, 7.791], [-1.183, 9.765, 7.792], [-1.183, 4.052, 7.792], [2.874, 5.556, 9.565], [-2.829, 5.556, 9.565], [-0.024, 8.412, 9.565], [-0.024, 2.699, 9.565], [2.492, 2.936, 9.552], [2.492, 8.65, 9.552], [-5.344, 5.793, 9.552], [0.359, 5.793, 9.552], [-1.231, 9.806, 11.308], [-1.231, 4.092, 11.308], [-1.621, 6.949, 11.308], [4.083, 6.949, 11.308], [0.0, 0.0, 11.568], [0.0, 5.713, 11.568], [2.852, 2.857, 11.568], [-2.852, 2.857, 11.568], [1.236, 1.616, 11.854], [1.236, 7.33, 11.854], [1.615, 4.473, 11.854], [-4.088, 4.473, 11.854], [-2.879, 5.861, 13.584], [2.816, 5.864, 13.581], [0.023, 3.007, 13.577], [0.023, 8.72, 13.577], [-2.48, 8.503, 13.593], [-2.484, 2.79, 13.596], [5.324, 5.642, 13.593], [-0.373, 5.638, 13.592], [1.603, 4.466, 15.338], [-4.1, 4.475, 15.354], [1.237, 1.612, 15.328], [1.235, 7.328, 15.318], [2.849, 2.859, 15.606], [-2.862, 2.855, 15.612], [5.691, 5.72, 15.604], [-0.002, 5.715, 15.607], [-1.609, 6.964, 15.875], [4.089, 6.97, 15.901], [-1.25, 9.826, 15.896], [-1.26, 4.113, 15.889], [2.878, 5.561, 17.633], [-2.836, 5.559, 17.577], [-0.048, 8.395, 17.601], [-0.016, 2.727, 17.594], [2.469, 2.917, 17.634], [2.438, 8.607, 17.651], [-5.348, 5.834, 17.639], [0.398, 5.804, 17.631], [-1.222, 9.81, 19.277], [-1.286, 4.132, 19.166], [-1.606, 6.977, 19.196], [4.002, 6.927, 19.441], [-5.726, 5.705, 19.63], [-0.057, 5.702, 19.638], [2.884, 2.823, 19.646], [2.844, 8.619, 19.658], [1.034, 1.817, 19.859], [1.114, 7.467, 19.922], [1.719, 4.607, 19.771], [-3.972, 4.674, 19.883], [-0.531, 16.706, 22.157], [0.349, 13.922, 21.784], [-2.491, 18.704, 22.05], [-2.385, 14.745, 22.178], [-1.542, 12.038, 21.743], [-4.325, 16.714, 21.985], [1.349, 18.615, 22.019], [2.235, 15.811, 21.807], [-0.665, 20.653, 21.998], [-0.586, 18.692, 24.062], [1.33, 16.776, 24.131], [3.207, 14.875, 24.073], [-2.467, 16.744, 24.095], [-0.518, 14.8, 24.101], [1.342, 12.9, 24.062], [-4.405, 14.85, 24.061], [-2.484, 12.92, 24.128], [-0.587, 11.052, 24.034], [-0.575, 16.75, 26.096], [1.326, 14.846, 26.096], [-2.476, 18.654, 26.096], [-2.476, 14.846, 26.096], [-0.575, 12.941, 26.096], [-4.377, 16.75, 26.096], [1.326, 18.654, 26.096], [3.227, 16.75, 26.096], [-0.575, 20.559, 26.096], [-0.575, 18.654, 28.042], [1.326, 16.75, 28.042], [3.227, 14.846, 28.042], [-2.476, 16.75, 28.042], [-0.575, 14.846, 28.042], [1.326, 12.941, 28.042], [-4.377, 14.846, 28.042], [-2.476, 12.941, 28.042], [-0.575, 11.037, 28.042]]}, "notes_on_the_results": {"warnings": ["The first layer's atoms have moved sideways against one another by 0.6 Å in rms, so that layer has turned or rearranged under the rest of the film, and the results are for that structure. In PET-MAD this placing takes 1.38 J/m² to part, against a median of 1.36 for all 16.", "Relaxed from where they part, the two sides would give 1.98 J/m². The work to part is less, since a side lies lower when it's relaxed as it was first made."]}, "run_times": ["search of a film's placings with PET-MAD (116 atoms): 113 s on 16 vCPUs (AMD EPYC).", "r²SCAN+rVV10 relaxation of a slab, 5 runs (36 to 116 atoms): 115 to 335 s each on 16 vCPUs (AMD EPYC, Intel Xeon).", "r²SCAN+rVV10 levels of a slab (116 atoms): 108 s on 16 vCPUs (Intel Xeon)."]}